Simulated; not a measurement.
{"step": "CHNH* → HCN* + H*", "face": "CsCl-type RuSi(110)", "about": "Part of a network of reactions for the thermal atomic layer deposition of RuSi on itself. The slab was cut from the crystal at rev-vdW-DF2's lattice (a = 2.931 Å), and is 6.3 Å thick, with its lowest 50% of atoms held and Ru and Si outermost. In rev-vdW-DF2 it had the lowest surface energy of 8 endings of 5 low-index faces that aren't polar, each in its smallest cell, at chemical potentials midway between those of the film's equilibria with its two neighbouring solids. In rev-vdW-DF2's tests of this slab with Cl, CO and an adatom, a finer k-mesh than the energies' moved an energy of adsorption by up to 0.03 eV (1.5%), a wider cell (where the site was the same) by 0.02 eV (1.1%), and more held layers by 0.04 eV (2.2%), where the percentages are of those energies' mean size. The film is taken to be this form of the crystal, though it may grow in another, or be amorphous.", "method": "Plane-wave PAW DFT in our DFT code. rev-vdW-DF2 made the structures and vibrations, from starts that learned potentials proposed, and r²SCAN+rVV10, optB88-vdW and RPBE are single points on those structures. optB88-vdW is close kin to rev-vdW-DF2, so their agreement shows little, and RPBE has no dispersion, so it binds large fragments too weakly. A star marks what is adsorbed. Each fragment is alone in its cell on a clean face, where a film that grows is crowded and rough. Energies are electronic, with no zero-point energy unless they say so. The slab is Ru32Si32, with its lowest 32 atoms held, in a cell of 0.97 nm² by 22.5 Å, with a dipole correction. Its k-mesh is 2×2 shifted for structures and 3×3 for energies, which are extrapolated from a Gaussian smearing of 0.2 eV. Each energy had a search for lower electronic states. rev-vdW-DF2's also tested for a magnet, and the other methods have spin only where it found one. Wavenumbers are with the slab held still, so by the reduced mass the stretch of a bond to one of its atoms is too low, by up to about half where that atom is much the lighter. Reactants and products are each at their lowest found, and apart, from runs that aren't among those timed here. Atoms count as bonded within 1.22 times the sum of their covalent radii plus 0.1 Å, and hollows of different stacking aren't told apart.", "search": "The learned potential PET-MAD began 18 scans and 40 guesses with the bonds half made, and refined the lowest, which it also tried at 24 other places. Another learned potential climbed from 32 copies of the lowest tops. DFT tried 3 of the lowest paths, and a lower one may exist. Moves between sites and conformers are taken to be faster than the step. One calculator jumped between all these structures, which is the likely cause of any warning on its trajectory's energy.", "known_errors": ["Against 15 barriers of small molecules on Ru, Rh, Ir and NiAl, derived from measurements (three are those of functionals that match molecular beams, one of them RPBE), the mean absolute error was 0.41 eV (46% of the mean size) in rev-vdW-DF2, 0.50 (55%) in r²SCAN+rVV10, 0.35 (39%) in optB88-vdW and 0.16 (18%) in RPBE. On average rev-vdW-DF2 put the 7 from the gas 0.56 eV (77%) too low, the 5 splittings on the surface 0.29 eV (31%) too low and the 3 recombinations 0.28 eV (22%) too high. In rev-vdW-DF2, 29 differences between them of over 0.2 eV (0.87 on average) were 58% off, and 86% had the right sign. So rev-vdW-DF2 missed our pass mark (0.2 eV and 25%, with differences under 50% off and 85% right in sign). RPBE met it. Trends between faces are barely tested. No measured case had a halogen, a precursor or a large ligand, or was on Mo or a silicide.", "A random 162 steps were searched again on PET-MAD alone, about three times as hard and from another seed. In rev-vdW-DF2 its top was over 0.1 eV lower (about 14% of a typical barrier) in 24, and that much higher in 11. Only 10 of the lower ones were converged saddles that lead to the products, and those were at most 0.5 eV lower.", "As a test of the program alone, VASP made r²SCAN+rVV10 single points on the same structures for 1099 steps of smaller fragments without spin. Its barriers differed from our DFT code's by a mean 0.004 eV (0.6% of their mean size), and by at most 0.03."], "outcome": "The top is a saddle that was converged on DFT's forces, with a negative curvature along its mode. DFT relaxations from its two sides gave the structures before and after it. Those could stop at 0.05 eV/Å, so either may be a shelf and no true minimum.", "top_above_the_reactants_eV": {"rev-vdW-DF2": 1.43, "r²SCAN+rVV10": 1.41, "optB88-vdW": 1.48, "RPBE": 1.62, "range": "0.21 eV, 14% of their mean size (0.07 eV without RPBE)"}, "reaction_energy_eV": {"rev-vdW-DF2": 0.6, "r²SCAN+rVV10": 0.58, "optB88-vdW": 0.55, "RPBE": 0.48, "range": "0.12 eV, 22% of their mean size (0.05 eV without RPBE)", "signs": "agree"}, "rates": {"about": "By transition-state theory, at kT/h over the highest in free energy of the top and the two sides, with no tunnelling, diffusion or count of equivalent paths. Where two fragments meet, a constant is per site, and is to be multiplied by both coverages. The adsorbate's atoms vibrate harmonically on a rigid slab, with imaginary modes and those under 50 cm⁻¹ raised to that, which understates the entropy of what is loosely bound.", "°C": [200, 300, 400], "forward": {"rev-vdW-DF2_zero_point_change_to_the_top_eV": -0.2, "rev-vdW-DF2_prefactor_over_the_top_at_300_°C_per_s": "3.7e+12", "log10_rate_constant_per_s": {"rev-vdW-DF2": [-0.5, 1.8, 3.4], "r²SCAN+rVV10": [-0.4, 1.9, 3.6], "optB88-vdW": [-1.1, 1.4, 3.1], "RPBE": [-2.6, 0.1, 2.0], "range": [2.2, 1.8, 1.6], "range_without_RPBE": [0.7, 0.5, 0.5]}}, "backward": {"rev-vdW-DF2_zero_point_change_to_the_top_eV": -0.02, "rev-vdW-DF2_prefactor_over_the_top_at_300_°C_per_s": "1.6e+11", "log10_rate_constant_per_s": {"rev-vdW-DF2": [2.7, 4.1, 5.1], "r²SCAN+rVV10": [2.6, 4.0, 5.1], "optB88-vdW": [1.7, 3.3, 4.4], "RPBE": [-0.6, 1.4, 2.8], "range": [3.3, 2.7, 2.3], "range_without_RPBE": [1.0, 0.8, 0.7]}}}, "in_rev-vdW-DF2": {"apart": {"CHNH*": "C to 1 Ru; N to 1 Ru", "HCN*": "N to 1 Ru", "H*": "H to 1 Ru"}, "along_the_path": {"before": {"eV_against_the_top_on_the_structures_mesh": -1.22, "parting_N3–H4_Å": 1.03, "bonded": "C to 1 Ru and 1 Si; N to 1 Ru and 1 Si"}, "top": {"eV_against_the_top_on_the_structures_mesh": 0.0, "parting_N3–H4_Å": 1.49, "bonded": "C to 1 Ru and 1 Si; N to 1 Ru and 1 Si; H to 1 Ru"}, "after": {"eV_against_the_top_on_the_structures_mesh": -0.54, "parting_N3–H4_Å": 2.67, "bonded": "C to 1 Ru and 1 Si; N to 1 Ru and 1 Si; H to 1 Ru"}}, "at_the_top": {"bonds_to_the_slab_Å": {"C1–Si(s)": [1.93], "C1–Ru(s)": [2.2], "N3–Si(s)": [1.82], "N3–Ru(s)": [2.24], "H4–Ru(s)": [1.82]}, "own_bonds_Å": {"C1–H2": 1.1, "C1–N3": 1.35}, "bader_charge_e": -1.41, "bader_charges_e": {"C1": -0.24, "H2": 0.08, "N3": -1.34, "H4": 0.1}, "work_function_eV": {"clean": 5.14, "with_it": 4.96}, "d_band_centre_of_the_bonded_atoms_when_clean_eV": -1.33, "largest_move_of_a_slab_atom_Å": 0.18, "wavenumbers_cm-1": "1033i 291 322 420 468 515 613 756 1039 1140 1197 3033", "structure_Å": "C1 0.00 0.00 1.49; H2 -0.11 0.64 2.36; N3 -0.72 -1.14 1.40; H4 -2.18 -1.42 1.28; Si(s) 1.30 0.22 0.07; Ru(s) -1.49 0.34 -0.10; Si(s) -0.37 -2.26 0.00; Ru(s) -3.09 -2.10 -0.13"}}, "run_times": ["a search for a fragment's poses with the learned potential PET-MAD (68 atoms): 164 s on 16 vCPUs (Intel Xeon).", "a search for a step's saddles with the learned potential PET-MAD (68 atoms): 263 s on 16 vCPUs (AMD EPYC).", "rev-vdW-DF2 search for a saddle and its ends in our DFT code, with the learned potential PET-MAD choosing the steps (68 atoms): 427 s on 16 vCPUs (AMD EPYC).", "rev-vdW-DF2 relaxation of a slab in our DFT code (64 atoms): 22 s on 16 vCPUs (AMD EPYC).", "rev-vdW-DF2 single point on a slab in our DFT code, with a search for lower electronic states, 3 runs (64 to 68 atoms): 13 to 159 s each on 16 vCPUs (AMD EPYC).", "r²SCAN+rVV10 single point on a slab in our DFT code, with a search for lower electronic states, 2 runs (64 to 68 atoms): 57 to 88 s each on 16 vCPUs (AMD EPYC).", "optB88-vdW single point on a slab in our DFT code, with a search for lower electronic states, 2 runs (64 to 68 atoms): 25 to 27 s each on 16 vCPUs (AMD EPYC).", "RPBE single point on a slab in our DFT code, with a search for lower electronic states, 2 runs (64 to 68 atoms): 15 to 34 s each on 16 vCPUs (AMD EPYC, Intel Xeon).", "searches for saddles and their ends with a learned potential, and not DFT (68 atoms): 5 s on one shared H100.", "rev-vdW-DF2 force constants of an adsorbate by finite differences in our DFT code (68 atoms): 200 s on 16 vCPUs (AMD EPYC)."]}